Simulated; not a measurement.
{"formula": "Rb3Pa2PuO9", "space_group": "P-3m1", "property": "refractive index and optical absorption", "method": {"name": "r²SCAN by independent particles, moved to HSE06's gap, without excitons, local fields, phonons or spin–orbit coupling", "program": "dft", "known_error": "We have no test on magnets, and in our tests on 54 other crystals with direct gaps over 1.2 eV, it missed the refractive index measured below the gap by 3% on average."}, "notes": ["Spin–orbit coupling, which is left out, splits a partly filled f shell, and may change the gap and this spectrum markedly.", "The onsets share the error of HSE06's gap. We have no test on such magnets, and in our tests on four magnetic dioxides of actinides HSE06 missed the measured gap by 0.3 eV on average.", "The remaining notes are on the crystal's structure and ground state.", "Few compounds of Pa have been made, so a missing competing phase is likelier than usual.", "A partly filled 5f shell has several states in r²SCAN, and a calculation can end in one that is up to 0.1 eV per atom above the lowest, with another gap and another ranking of the magnetic orders.", "r²SCAN puts the filled 5f levels of plutonium too high and the empty ones too low, so the real gap may be much wider than r²SCAN's, as it was by 1.5 to 2 eV in our tests of three dioxides.", "r²SCAN can choose the wrong magnetic order, or give one to a crystal that really has none."], "caution": "Some of these results are doubtful; see the notes after them.", "values": {"refractive_index_at_long_wavelengths": 2.03, "electronic_permittivity": 4.14, "refractive_index_at_589_nm": 2.1, "refractive_index_at_589_nm_by_polarisation": {"across c": 2.09, "along c": 2.1}, "birefringence_at_long_wavelengths": 0.006, "birefringence_at_589_nm": 0.006, "abbe_number": 20, "onset_of_direct_absorption_at_1_per_μm_eV": 2.88, "onset_above_band_gap_eV": 0.02, "onset_of_direct_absorption_at_10_per_μm_eV": 3.61, "direct_absorption_at_589_nm_per_μm": 0, "efficiency_of_an_ideal_solar_cell_0.5_μm_thick_by_direct_absorption_percent": 3.2}, "structure": {"cell": {"a": 6.156, "c": 7.529}, "sites": [["Rb", "1a", 0, 0, 0], ["Rb", "2d", "1/3", "2/3", 0.3347], ["Pa", "2d", "1/3", "2/3", 0.8307], ["Pu", "1b", 0, 0, 0.5], ["O", "3e", 0.5, 0, 0], ["O", "6i", 0.1653, 0.8347, 0.6645]], "relaxed_in": "r²SCAN", "starting_structure": "a calculated one from the Alexandria database"}, "ground_state": {"method": "r²SCAN", "program": "dft", "energy_above_hull_meV_per_atom": 17, "magnetic_order": "ferromagnetic", "kind_of_order_is_decided_in_this_method": false}, "notes_on_the_results": {"notes": ["Every transition is moved up by 1.78 eV, which makes the least direct gap 2.88 eV, as in HSE06. The band gap in HSE06 is 2.86 eV, and without phonons nothing is absorbed between the two.", "The transition across r²SCAN's least direct gap, at M, is forbidden or nearly so: its Kane energy 2|p|²/m is under 0.01 eV. The first transition at that point whose mean Kane energy is 1 eV or more lies 2.05 eV higher.", "The polarisations' onsets lie close together: their spread, from where one reaches 1 per μm to where all do, is 0.02 eV.", "Up to 10 eV, the mean ε₂, smoothed by 0.1 eV, has 5 peaks, of which the lowest in energy and the most prominent are 0.56 at 3.6 eV, 4.2 at 6.6 eV, 5.4 at 7.9 eV and 3.6 at 9.3 eV.", "Sunlight (AM1.5G) offers 2.7 mA/cm² above the band gap of 2.86 eV, of which a film 500 nm thick on a mirror, with no reflection at its front, absorbs 1.4. With only the radiative loss of a perfect absorber with that gap, a film's efficiency would be 3.2%. That is as uncertain as the absorption near the edge.", "The shift exceeds the gap that it corrects, so the strength of the absorption near the edge is uncertain. Where that absorption is strong, the index is uncertain too, even at long wavelengths. In a magnet one shift for all transitions is crude, and those within an ion's own shell, which colour many such crystals, are missing. With Pa and Pu, spin–orbit coupling could lower the edge by anything from almost nothing to about 1.2 eV, and no value from this spectrum is corrected for that. If p, d or f levels of Pa and Pu form a band edge, spin–orbit coupling mixes them, which can brighten a weak or forbidden transition, though not one that parity forbids. r²SCAN misplaces the f levels of Pa and Pu, so the transitions from or to them are unreliable.", "The remaining notes are on the crystal's structure and ground state.", "The ground state's moments on plutonium are the spins alone, without the orbital moments that spin–orbit coupling brings. The real moments on plutonium, and their order, may be quite different, or they may vanish.", "The magnetic order is undecided, since the states that were compared may fill their orbitals differently."]}, "run_times": {"this_property": ["HSE06 single point with band energies, 2 runs (15 atoms, 36 k-points, bands at 3 k-points, spin-polarised): 2.6 to 11 min each on 16 vCPUs (Intel Xeon).", "PBEsol+U single point, 3 runs (15 atoms, 18 k-points, spin-polarised): 14 to 45 s each on 4 vCPUs (Intel Xeon), summing to 83 s.", "PBEsol+U search for the lowest filling of the orbitals (15 atoms, 18 k-points, spin-polarised, light settings): 6.7 min on 4 vCPUs (Intel Xeon).", "r²SCAN single point with independent-particle optics, 2 runs (15 atoms, 144 k-points, spin-polarised): 62 s (1 k-point for the optics, 57 empty bands) and 38 min (87 empty bands, k·p interpolation between the k-points) on 4 vCPUs (Intel Xeon).", "Together these used 6.7 vCPU-hours."]}}